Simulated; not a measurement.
{"formula": "Sc3Mn2Ge3", "space_group": "P6_3/mcm", "property": "magnetocrystalline anisotropy and orbital moments", "method": {"name": "r²SCAN with spin–orbit coupling, in the projected form, by second variation, summed by tetrahedra, without the spins' canting", "program": "dft", "known_error": "On 20 ferromagnetic metals in our tests, given their measured structures and orders, it had the measured easy direction for 16 and the anisotropy constant within a factor of two for 10, but another order can reverse its sign. r²SCAN has no unique form for spins that can tilt. On 60 random magnets with small cells, in the DFT code but with smearing, older PAW data and coarser k-meshes, the spin–orbit part in its multicollinear form, which we trust less, differed from the projected form's by a median of 21%, and had the other sign for 6."}, "notes": ["The anisotropy is for 0 K, and includes the dipolar energy. We haven't tested the orbital moments against measurements.", "The remaining notes are on the crystal's structure and ground state.", "r²SCAN can give a metal moments that are too large, or that the real one lacks, and can choose the wrong order."], "caution": "The crystal's structure or ground state is in some doubt; see the notes after the results.", "structure": {"cell": {"a": 7.775, "c": 5.478}, "sites": [["Sc", "6g", 0.2463, 0, 0.25], ["Mn", "4d", "1/3", "2/3", 0], ["Ge", "6g", 0.5993, 0, 0.25]], "relaxed_in": "r²SCAN", "starting_structure": "a calculated one from the Alexandria database"}, "values": {"anisotropy_constant_MJ_per_m3": -0.16, "anisotropy_energy_meV_per_magnetic_atom": -0.07, "easy_plane_at_right_angles_to": "c", "direction_is_clear_of_the_k_point_error": true, "orbital_moments_μB": {"spins along c": {"Mn": 0.016}, "spins along a": {"Mn": 0.013}}}, "ground_state": {"method": "r²SCAN", "program": "dft", "energy_above_hull_meV_per_atom": 109, "magnetic_order": "antiferromagnetic"}, "notes_on_the_results": {"notes": ["In the calculated order, spins are opposed in all of the Mn–Mn pairs at 2.74 Å. The real crystal's pattern can be another.", "Spin–orbit coupling is added to the collinear state by second variation. In r²SCAN the spin moments within atomic spheres are Mn ±3.82 μB.", "The spins lie in the plane at right angles to c. Along c they cost 0.070 meV per magnetic atom more, so K = −0.155 MJ/m³, to within about 0.047 from the k-points and how they are summed.", "In meV per magnetic atom, the energy along a less that along c is made of −0.008 from spin–orbit coupling in second variation with smearing, +0.029 from removing the smearing and −0.091 from the dipolar fields between the atoms (without a sample's shape). Half the change in each element's spin–orbit energy is Sc −0.008, Mn −0.007, Ge +0.007. That splits what two elements cause together equally between them, and would add up to the first part if second order were exact. The shares leave out what removing the smearing adds, so they are at best a rough guide to which element causes the anisotropy.", "Orbital moments are means over a site's atoms, projected on orthogonalised (Löwdin) atomic orbitals, in second variation, and positive where parallel to the atom's spin.", "The dipolar part is summed over the spin density of the run without spin–orbit coupling. It leaves out each atom's field on itself, taking an atom to be all the points that lie nearest to it.", "In its projected form, r²SCAN sees the spin density only along the direction that is being tested, so a tilt of the spins away from that direction has no exchange field. Symmetry lets the spins cant when they lie along some of these directions. The projected form leaves out the energy of that canting, which can exceed the whole anisotropy, and reverse its sign.", "The finest k-mesh has 1,400 points. The directions' energies are summed on it by tetrahedra, which have no smearing but converge more slowly with the k-mesh. The density, the spin and orbital moments and the elements' shares have a Gaussian smearing of 0.1 eV. The PAW data and the cutoff, of 528 eV, are the defaults of the DFT code.", "The remaining notes are on the crystal's structure and ground state.", "Another structure of this formula, one built by analogy in space group Cmcm, lies 84 meV per atom below the crystal."]}, "run_times": {"this_property": ["r²SCAN single point (16 atoms, 175 k-points, spin-polarised): 49 s on 4 vCPUs (Intel Xeon).", "NumPy and SciPy, dipolar sum over the spin density: 14 s on 4 vCPUs (Intel Xeon).", "r²SCAN single point with force-theorem magnetic anisotropy, continued from the converged state (16 atoms, 175 k-points, 1,400-point k-mesh for the non-self-consistent bands, spin-polarised): 9.1 min on 4 vCPUs (Intel Xeon).", "Together these used 41 vCPU-minutes."]}}